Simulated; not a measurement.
{"formula": "HfV2Ga4", "space_group": "I4/mmm", "property": "surface energy and work function", "of": {"face": "(1 1 0)", "terminations": ["Ga, with 2 V at 0.48 Å beneath it as cut", "HfGa2, with Ga at 1.79 Å beneath it as cut"]}, "method": {"name": "r²SCAN on a slab", "program": "dft", "known_error": "In our r²SCAN tests on four faces of Fe and Ni, work functions were 0.25 to 1.0 eV too low, and Fe's mean surface energy matched measurement; other magnets' are untested."}, "notes": ["The slab was started in the crystal's magnetic order, and no other was tried at the face.", "The surface stress is rough: in our test on one face of a metal, it went from 0.8 to 1.9 N/m with the mesh and the thickness.", "The moments are sizes, for each element's outermost atoms, however deep those lie. Each is within a sphere whose radius is about 0.4 of its atom's shortest bond, so a change in that bond at the face changes the value by that alone.", "The cut breaks 16.9 Hf–V (3.46 Å), 16.9 V–Ga (2.66 Å), 12.7 Hf–Ga (2.75 to 3.16 Å) and 8.5 Ga–Ga (2.53 Å) bonds per nm², for the two new faces together.", "The slab's two sides differ, so its energy and stress are their means, and any pair of numbers is in the order of the terminations.", "The slab is bare and stoichiometric. A learned potential (PET-OMat) chose its cut and starting positions, from which r²SCAN relaxed it, with its middle held. A reconstruction may have been missed, and no other thickness was tried.", "The values leave out spin–orbit coupling."], "caution": "The crystal's structure or ground state is in some doubt; see the notes after the results.", "structure": {"cell": {"a": 6.421, "c": 5.206}, "sites": [["Hf", "2a", 0, 0, 0], ["V", "4d", 0, 0.5, 0.25], ["Ga", "8h", 0.3031, 0.3031, 0]], "relaxed_in": "r²SCAN", "starting_structure": "a calculated one from the Materials Project", "slab": {"atoms": 42, "thickness_A": 13.6, "surface_cell": {"a": 5.21, "b": 9.08, "gamma": 90.0}}}, "values": {"mean_surface_energy_J_per_m2": 1.83, "work_function_eV": [4.89, 4.06], "mean_tensile_surface_stress_averaged_over_directions_N_per_m": 2.4, "outer_atoms_move_out_from_slab_middle_A": [{"Ga": 0.12}, {"Ga": 0.14, "Hf": -0.13}], "moment_within_spheres_of_topmost_atoms_μB": [{"V": 1.81}, {"V": 1.4}], "their_moment_within_spheres_in_the_crystal_μB": [{"V": 1.38}, {"V": 1.38}]}, "ground_state": {"method": "r²SCAN", "program": "dft", "energy_above_hull_meV_per_atom": 0, "magnetic_order": "antiferromagnetic"}, "notes_on_the_results": {"notes": ["The remaining notes are on the crystal's structure and ground state.", "Only some starts reach its moments, and DFT often gives such a metal moments that the real one lacks, so this one's may not be real."]}, "run_times": {"this_property": ["The learned potential PET-OMat, first guess at the structure, which DFT may not use (14 atoms): 14 s on 4 vCPUs (AMD EPYC).", "The learned potential PET-OMat, screening and relaxations of candidate slabs, 3 runs (at most 96 atoms): from 52 s (1 face) to 3.0 min (9 faces) on 16 vCPUs (AMD EPYC), summing to 5.2 min.", "r²SCAN relaxation in a fixed cell, 3 runs (spin-polarised, cell with vacuum): from 67 s (28 atoms, 42 k-points, 6 steps) to 1.9 min (42 atoms, 28 k-points, 5 steps) on 16 vCPUs (AMD EPYC), summing to 5.0 min.", "r²SCAN single point, 6 runs (spin-polarised): from 49 s (14 atoms, 1,089 k-points) to 2.0 min (42 atoms, 63 k-points, cell with vacuum) on 16 vCPUs (AMD EPYC), summing to 8.8 min.", "Together these used 5.1 vCPU-hours.", "These runs were for 3 cuts of its faces together."]}}